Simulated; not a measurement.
{"formula": "GeVO4", "space_group": "I-4", "property": "magnetic ordering temperature, exchange couplings and magnons", "method": {"name": "r²SCAN+U (U = 1 eV on V) fit to collinear orders' energies, with a classical Monte Carlo", "program": "The DFT code and UppASD 6.0.2", "known_error": "On oxides and fluorides with a U it was mostly too low, and came within a quarter of the measured ordering temperature for 7 of 9 in our first test but only 1 of 11 in a second, where it gave 0.1 to 2 times the measured one, and it was far too high for a ferromagnetic iodide."}, "notes": ["These values belong to the calculated collinear order, which may well not be the real one, and another order would have others.", "The couplings are from the energies of collinear orders, with the relaxed crystal held. 18 runs were made, in cells of up to 24 atoms. The k-meshes have 24 to 75 points.", "The Curie–Weiss temperature is much rougher than an ordering temperature, and can have the wrong sign where couplings compete.", "A coupling's neighbours are the number of such pairs that an atom of its first site has, on average.", "With the same couplings, quantum spins S would have mean-field and Curie–Weiss temperatures (S + 1)/S times as large as these classical ones.", "With a U the couplings and magnons may still be too strong. Classical spins order too low, which can hide that in the temperature.", "The remaining notes are on the crystal's structure and ground state.", "r²SCAN+U can choose the wrong magnetic order, or give one to a crystal that really has none.", "A U can give moments to a compound with one d electron that really has none, as it does the metal SrVO₃, and VO₂, whose ions really pair."], "caution": "Some of these results are doubtful; see the notes after them.", "structure": {"cell": {"a": 5.123, "c": 8.148}, "sites": [["Ge", "2a", 0, 0, 0], ["V", "2c", 0, 0.5, 0.25], ["O", "8g", 0.1291, 0.2517, 0.1201]], "relaxed_in": "r²SCAN+U (U = 1 eV on V)", "starting_structure": "a calculated one from the Alexandria database"}, "values": {"curie_temperature_K": 1.9, "mean_field_temperature_K": 2.7, "curie_weiss_temperature_K": 2.7, "model_keeps_the_order": true, "magnon_bandwidth_meV": 4.1, "spin_wave_stiffness_meV_Å2": 5.4, "exchange_stiffness_pJ_per_m": 0.02, "mean_spins_with_what_they_induce_μB": {"V": 1.0}, "chief_couplings": [{"pair": "V–V", "distance_Å": 5.12, "neighbours": 4, "J_meV": -0.08}, {"pair": "V–V", "distance_Å": 5.45, "neighbours": 8, "J_meV": 0.13}, {"pair": "V–V", "distance_Å": 8.15, "neighbours": 2, "J_meV": 0.01}, {"pair": "V–V", "distance_Å": 9.07, "neighbours": 8, "J_meV": 0.0}]}, "ground_state": {"method": "r²SCAN+U", "program": "dft", "energy_above_hull_meV_per_atom": 154, "magnetic_order": "ferromagnetic", "kind_of_order_is_decided_in_this_method": false}, "notes_on_the_results": {"notes": ["They are fitted to E = −Σ J e·e over pairs of unit vectors, so a positive J favours parallel spins. There are 6 couplings, out to 9.1 Å, which take in those of longer bonds. Of the couplings, 2 are too small to tell from none, and taken as none. The fit misses the energies by 0.00 meV per spin, where those energies span 1.0 meV per spin.", "All of one atom's couplings add up to: V +0.71 meV.", "In the model this order is stable against every small turn, so no spiral, canting or other order lies lower.", "Couplings that oppose this order cancel 32% of those that favour it. The Monte Carlo's figure is sensitive to errors in that share.", "The magnons are from linear spin-wave theory without anisotropy. Their stiffness is the geometric mean of three principal values that run from 3.0 to 18 meV Å².", "The remaining notes are on the crystal's structure and ground state.", "Another structure of this formula, one built by analogy in space group Cmmm, lies 148 meV per atom below the crystal.", "The magnetic order is undecided, since the lowest states are too close to rank with confidence.", "The gap depends on the order: in r²SCAN+U and on the same k-points, another state, with opposed spins and no net moment, has a gap that is 0.16 eV wider."]}, "run_times": {"this_property": ["r²SCAN+U single point, 8 runs (spin-polarised): from 12 s (12 atoms, 75 k-points) to 33 s (24 atoms, 32 k-points) on 4 vCPUs (AMD EPYC), summing to 3.0 min.", "r²SCAN+U single point, 10 runs (spin-polarised): from 9 s (12 atoms, 60 k-points) to 17 s (24 atoms, 32 k-points) on 16 vCPUs (AMD EPYC), summing to 2.2 min.", "UppASD, classical Heisenberg Monte Carlo temperature scan with the model's ground state and spin waves (1 spin and 11 couplings per cell, supercells of some thousands of spins): 37 s on 16 vCPUs (AMD EPYC).", "Together these used 57 vCPU-minutes."]}}